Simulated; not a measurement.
{"formula": "Mg2Ir5GaSi2", "space_group": "P4/mbm", "property": "orbital make-up of the electronic states", "method": {"name": "r²SCAN, with Löwdin's projections of the states", "program": "our DFT code", "known_error": "In our tests on 61 crystals, our DFT code and VASP agreed within 0.05 eV on a centre and 1 point on a share nine times in ten, but another choice of orbitals often changes a share by 10 to 60% of itself, and typically moves a centre by 0.1 eV, or by 0.3 for an early metal's d and 0.7 for a metal's p."}, "notes": ["Our DFT code projects the states on free atoms' orbitals, made orthogonal by Löwdin's method, and our own script averages over energy, so counts and shares are approximate.", "A shell's centre is the mean energy of the middle 80% of its filled states, over all its element's atoms, and its marks are the means around their 10% and 90% points. Its count includes its share of the bonds, so a formally empty shell has one too.", "Energies are from the Fermi level, and states are counted down to −12 eV, or −17 for Ga 4s, Ga 4p and Si 3p. A shell may have gaps between its marks, so its centre is a mean and needn't be a level. Weight in a distant band can pull a mark far out, and the centre too.", "Densities of states are of both spins, and are converged to about 5%, except beside narrow peaks and in dips. Those at the Fermi level are averaged over about 0.1 eV, so beside a steep edge they take in its tail.", "The rest of the states lies in shells that aren't named, such as most elements' outer s, or in no orbital, as between the atoms. Most metals' empty p shells aren't projected on, so their neighbours' counts and shares take in part of that weight.", "These states are calculated without spin–orbit coupling, which would split Ir 5d."], "structure": {"cell": {"a": 9.436, "c": 3.314}, "sites": [["Mg", "4g", 0.1711, 0.6711, 0], ["Ir", "2c", 0, 0.5, 0.5], ["Ir", "8j", 0.0727, 0.2038, 0.5], ["Ga", "2a", 0, 0, 0], ["Si", "4g", 0.3701, 0.8701, 0]], "relaxed_in": "r²SCAN", "starting_structure": "a calculated one from the Alexandria database"}, "values": {"filled_shells": {"Ir 5d": {"electrons_per_atom": 8.3, "centre_eV": -3.05, "lower_mark_eV": -5.9, "upper_mark_eV": -1.0}, "Ga 4s": {"electrons_per_atom": 1.2, "centre_eV": -7.64, "lower_mark_eV": -9.4, "upper_mark_eV": -4.1}, "Ga 4p": {"electrons_per_atom": 2.4, "centre_eV": -4.16, "lower_mark_eV": -7.7, "upper_mark_eV": -1.2}, "Si 3p": {"electrons_per_atom": 2.9, "centre_eV": -5.33, "lower_mark_eV": -7.7, "upper_mark_eV": -1.9}}, "states_at_the_fermi_level_per_eV_per_atom": 0.3, "mean_states_per_eV_per_atom_in_ranges_from_the_fermi_level": {"−1.5 to 0 eV": 0.63, "−0.3 to 0 eV": 0.32, "0 to 0.3 eV": 0.25, "0 to 1.5 eV": 0.25}, "shares_at_the_fermi_level_percent": {"Ir 5d": 62, "Si 3p": 9, "Ga 4p": 8, "Ga 4s": 1, "the rest": 20}, "states_at_the_fermi_level_per_eV_per_atom_of_its_element": {"Ir 5d": 0.37, "Ga 4s": 0.032, "Ga 4p": 0.24, "Si 3p": 0.13}}, "ground_state": {"method": "r²SCAN", "program": "our DFT code", "energy_above_hull_meV_per_atom": 38, "magnetic_order": "none"}, "notes_on_the_results": {"notes": ["Within 1.5 eV of the Fermi level the density of states, per eV and atom and averaged over about 0.1 eV, is highest (1.06) at the lower end of that range. Within 1.5 eV of the Fermi level it is lowest (0.15) at +0.90 eV."]}, "run_times": {"this_property": ["Our DFT code, r²SCAN single point with density of states (20 atoms, 176 k-points, 980-point k-mesh for the density of states): 56 s on 16 vCPUs (Intel Xeon)."]}}